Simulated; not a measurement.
{"case": "Sc in place of Ni at the interface of NiGe(010) on Ge(001)", "method": "The results below are calculated by density functional theory, and not measured. Each follows the name of its functional. The learned potential PET-MAD relaxed 186 starting structures. From its lowest and undistorted sites, r²SCAN in our DFT code (PAW, 500 eV, Gaussian smearing of 0.1 eV) relaxed 21 to 0.02 eV/Å on a shifted 3×3 k-mesh, and gave the listed sites' values on 5×5. The slab has a dipole correction. Its two ends are held, at the distance that PET-MAD's relaxation or else the clean cell gave, unless r²SCAN's stress across it was over 0.3 GPa and so reset that. HSE06, also in our DFT code, ran on the whole cell at r²SCAN's structures. Its value is its difference from r²SCAN on 2×2, added to r²SCAN's. Taking that on 2×2 with another shift instead moves the energies and shifts that are given by up to 0.05 eV. For 4 of HSE06's sites our DFT code warned that a state with a gap or unpaired electrons might lie lower, which wasn't pursued. Band edges are the bulk crystal's in the same functional, placed in the cell by the potential at its atoms. For the lower density, only each region's lowest site, and any undistorted rival of a distorted one, were relaxed again by r²SCAN in a wider cell, with spin where they had it and values on 3×3. The meshes leave a change of under about 0.03 eV between the densities unresolved. A site has spin only where a moment is given. Nothing has spin–orbit coupling.", "check_against_measurements": "This method failed its check against measurements: r²SCAN missed 14 segregation and partition energies at silicides and germanides by 0.46 eV (root mean square), against 0.28 eV for guessing zero, though nearly all of those rest on one study each and about half weren't at equilibrium. Its shifts at the lowest site missed 22 measured changes in the effective barrier, mostly at unknown densities of dopant, by 0.26 eV, against 0.29 eV for guessing no change, and had the right sign for only 11 of the 15 that were 0.1 eV or more. No measurement tested the segregation energy from the semiconductor's interior, which site is lowest, the barriers themselves, or any value in HSE06 or at the lower density.", "numerical_checks": "In 24 cases at contacts, r²SCAN single points in VASP came within 0.08 eV of our DFT code's for one segregation energy each and any shift, and a finer k-mesh moved those by up to 0.04 eV. A longer search found no lower site for that energy but for a form of Se in Si that only a dense sheet can take. A slab thinner by a fifth moved four dopants' energies at one contact by up to 0.07 eV from the semiconductor's interior and 0.13 eV from the metal's.", "limits": "This is one ordered interface at 0 K, with one dopant atom in each cell. It has no steps, dislocations, vacancies, clusters or second phases, which can dominate a real sample, and nothing tests whether so much of the dopant would dissolve.", "interface": "Calculated figures here are r²SCAN's, unless another method is named. NiGe (MnP type, space group Pnma, with a = 5.31, b = 3.45 and c = 5.80 Å before straining) is laid with its (010) face on Ge(001), and its [0 0 1] direction along the semiconductor's [1 0 0]. The semiconductor has r²SCAN's own lattice, and the contact is strained to fit it, by −2.2% along that direction and +6.9% across it. This orientation was picked because it fits a small cell, and needn't be the one in which a real film grows. The Ge ends in a plane of 4 Ge. The next plane has 2 Ge, and the one over it 4 Ni and 4 Ge. At the interface, 2 Ge lie off the contact's own sites, and are counted with it. The bonds from the semiconductor to the contact, up to 1.2 times the sum of the covalent radii, are 6 Ge–Ni of 2.45 to 2.54 Å and 4 Ge–Ge of 2.48 to 2.53 Å. The slab has 30 Å of the semiconductor under 16 Å of the contact. The contact's far face is held on the strained crystal's sites, and is bare. Hydrogen closes every bond of the semiconductor's far face. The learned potential PET-MAD searched over where each crystal ends and how the two lie, with single atoms of Ni and Ge added or removed, and r²SCAN relaxed 10 of its lowest structures. The lowest of those was taken. Short anneals with that potential then found no lower arrangement of the same atoms. The search may have missed a lower structure, and kept only abrupt ones, so any mixing or further reaction of the two crystals is left out. The structure wasn't compared with a measured one.", "definitions": "The segregation energy is that of the cell with Sc on the lowest site found at the interface, less that with it on the lowest found in one side's interior, both in place of Ni. It is negative where the dopant prefers the interface, which reaches from about 3.9 Å under the boundary to 4.3 Å over it. The boundary is the height at which Ge, below, meets NiGe. The energies in sites count from that lowest site at the interface. Every cell is neutral and has one dopant, so in an interior too the dopants form a sheet. Its carriers can pass to the other side, 1 to 2 nm away, so that reference isn't a bulk crystal's at a set Fermi level. The shift is the doped cell's barrier for electrons less the clean cell's, from the electrostatic potential at the deep atoms of each side, so that it includes any band bending in the first 1 to 2 nm. The barrier for holes changes by as much the other way. A barrier lies between the Fermi level and a band edge of bulk Ge, and is negative where the Fermi level is in that band. Sc was also tried in place of Ge or as an interstitial, with DFT only where the potential put that near the lowest. Sites that replace different atoms are compared at the chemical potentials that the crystals Ge and NiGe set.", "warnings": ["HSE06 had a coarse k-mesh here, on which other contacts' shifts were up to about 0.1 eV off.", "Some of these results are doubtful; see the notes after them."], "dopant_density_in_1e14_per_cm2": 1.55, "segregation_energy_eV": {"from the interior of NiGe": {"r2SCAN": -1.33, "HSE06": -1.45}}, "electron_barrier_shift_eV": {"r2SCAN": -0.14, "HSE06": -0.16}, "lowest_site_at_the_interface": {"relaxed_in": "r2SCAN", "place": "the second atomic layer of NiGe", "sort": "in place of Ni", "height_over_the_boundary_A": 1.2, "neighbours": "9 Ge at 2.69 to 3.16 Å and 4 Ni at 2.89 to 3.33 Å", "replaces_atom": 86, "moved_off_that_site_A": 0.9, "largest_move_of_another_atom_A": 0.9}, "barriers_eV": {"r2SCAN": {"clean": {"for electrons": 0.35, "for holes": 0.01}, "doped": {"for electrons": 0.21, "for holes": 0.15}}, "HSE06": {"clean": {"for electrons": 0.64, "for holes": 0.11}, "doped": {"for electrons": 0.48, "for holes": 0.27}}}, "at_a_lower_density_in_r2SCAN": {"dopant_density_in_1e14_per_cm2": 0.78, "segregation_energy_eV": {"from the interior of NiGe": -1.18}, "electron_barrier_shift_eV": -0.06, "neighbours_at_the_interface": "9 Ge at 2.68 to 3.09 Å and 2 Ni at 2.88 to 2.89 Å"}, "over_all_sorts_of_site_in_r2SCAN": {"lowest_sort": {"at the interface": "in place of Ge", "inside Ge": "in place of Ge", "inside NiGe": "in place of Ge"}, "segregation_energy_eV": {"from the interior of Ge": -2.74, "from the interior of NiGe": -0.55}, "electron_barrier_shift_eV": -0.12}, "sites": [{"relaxed_in": "r2SCAN", "place": "the interior of Ge", "sort": "in place of Ge", "height_over_the_boundary_A": -16.1, "neighbours": "4 Ge at 2.62 to 2.65 Å", "replaces_atom": 40, "moment_muB": {"r2SCAN": 0.7}, "counts_as_the_interface": false, "energy_eV": {"r2SCAN": 2.6}, "raises_the_upper_ends_levels_against_the_lowers_by_eV": {"r2SCAN": -0.16}}, {"relaxed_in": "r2SCAN", "place": "the second atomic layer of NiGe", "sort": "in place of Ni", "height_over_the_boundary_A": 1.2, "neighbours": "9 Ge at 2.69 to 3.16 Å and 4 Ni at 2.89 to 3.33 Å", "replaces_atom": 86, "moved_off_that_site_A": 0.9, "largest_move_of_another_atom_A": 0.9, "counts_as_the_interface": true, "energy_eV": {"r2SCAN": 0.0, "HSE06": 0.0}, "electron_barrier_shift_eV": {"r2SCAN": -0.14, "HSE06": -0.16}}, {"relaxed_in": "r2SCAN", "place": "the second atomic layer of NiGe", "sort": "in place of Ni", "height_over_the_boundary_A": 1.3, "neighbours": "7 Ge at 2.60 to 3.26 Å and 2 Ni at 2.83 to 2.92 Å", "replaces_atom": 85, "moved_off_that_site_A": 0.5, "counts_as_the_interface": true, "energy_eV": {"r2SCAN": 0.11, "HSE06": 0.12}, "electron_barrier_shift_eV": {"r2SCAN": 0.02, "HSE06": 0.04}}, {"relaxed_in": "r2SCAN", "place": "the second atomic layer of NiGe", "sort": "in place of Ge", "height_over_the_boundary_A": 1.3, "neighbours": "6 Ni at 2.55 to 3.33 Å and 7 Ge at 2.69 to 3.10 Å", "replaces_atom": 87, "moved_off_that_site_A": 1.1, "counts_as_the_interface": true, "energy_eV": {"r2SCAN": -0.14, "HSE06": -0.14}, "electron_barrier_shift_eV": {"r2SCAN": -0.12, "HSE06": -0.15}}, {"relaxed_in": "r2SCAN", "place": "the third atomic layer of NiGe", "sort": "in place of Ni", "height_over_the_boundary_A": 3.2, "neighbours": "3 Ni at 2.64 to 2.95 Å and 7 Ge at 2.70 to 3.03 Å", "replaces_atom": 92, "moved_off_that_site_A": 0.6, "largest_move_of_another_atom_A": 1.1, "counts_as_the_interface": true, "energy_eV": {"r2SCAN": 1.24}, "electron_barrier_shift_eV": {"r2SCAN": -0.01}}, {"relaxed_in": "r2SCAN", "place": "the third atomic layer of NiGe", "sort": "in place of Ni", "height_over_the_boundary_A": 3.3, "neighbours": "7 Ge at 2.62 to 2.85 Å and 6 Ni at 2.83 to 3.29 Å", "replaces_atom": 89, "moved_off_that_site_A": 0.6, "largest_move_of_another_atom_A": 0.9, "counts_as_the_interface": true, "energy_eV": {"r2SCAN": 0.82}, "electron_barrier_shift_eV": {"r2SCAN": 0.04}}, {"relaxed_in": "r2SCAN", "place": "the third atomic layer of NiGe", "sort": "in place of Ge", "height_over_the_boundary_A": 3.3, "neighbours": "7 Ni at 2.59 to 3.23 Å and 7 Ge at 2.77 to 3.29 Å", "replaces_atom": 96, "counts_as_the_interface": true, "energy_eV": {"r2SCAN": -0.1}, "electron_barrier_shift_eV": {"r2SCAN": 0.0}}, {"relaxed_in": "r2SCAN", "place": "the interior of NiGe", "sort": "in place of Ni", "height_over_the_boundary_A": 8.4, "neighbours": "6 Ge at 2.61 to 2.69 Å and 6 Ni at 2.77 to 3.35 Å", "replaces_atom": 131, "counts_as_the_interface": false, "energy_eV": {"r2SCAN": 1.33, "HSE06": 1.45}}, {"relaxed_in": "r2SCAN", "place": "the interior of NiGe", "sort": "in place of Ge", "height_over_the_boundary_A": 8.4, "neighbours": "7 Ni at 2.57 to 3.21 Å and 8 Ge at 2.95 to 3.27 Å", "replaces_atom": 134, "counts_as_the_interface": false, "energy_eV": {"r2SCAN": 0.42}}, {"relaxed_in": "r2SCAN", "place": "the interior of NiGe", "sort": "in place of Ni", "height_over_the_boundary_A": 10.0, "neighbours": "6 Ge at 2.61 to 2.70 Å and 6 Ni at 2.77 to 3.35 Å", "replaces_atom": 138, "counts_as_the_interface": false, "energy_eV": {"r2SCAN": 1.47}}], "change_in_an_electrons_potential_energy": {"about": "In r²SCAN, with the dopant on that lowest site: the median over the other atoms in slices of 4 Å, against the deep atoms of Ge.", "height_over_the_boundary_A": [-29, -26, -22, -17, -14, -10, -6, -2, 2, 6, 10, 14, 17], "eV": [0.0, 0.0, 0.0, 0.0, 0.0, -0.01, -0.02, -0.01, 0.15, 0.15, 0.14, 0.13, 0.13]}, "structures": {"about": "Cartesian positions in Å, both relaxed in r²SCAN. The doped one has the lowest site at the interface, and began from PET-MAD's relaxed structure. Atoms count from 1.", "cell": [[8.0261, 0.0, 0.0], [0.0, 8.0261, 0.0], [0.0, 0.0, 61.1142]], "boundary_z": 37.95, "held_atoms": [1, 2, 8, 9, 15, 16, 22, 23, 29, 30, 31, 32, 33, 34, 35, 36, 144, 145, 148, 149, 151, 152, 153, 154, 168, 169, 172, 173, 175, 176, 177, 178], "clean": ["Ge 3.985 5.715 7.808", "Ge 5.991 2.055 9.137", "Ge 5.990 4.057 10.553", "Ge 7.996 8.018 11.969", "Ge 7.996 1.998 13.388", "Ge 1.976 6.015 14.808", "Ge 1.975 8.021 16.228", "Ge 3.984 1.701 7.810", "Ge 5.990 6.068 9.138", "Ge 5.990 0.044 10.553", "Ge 7.996 4.005 11.969", "Ge 7.996 6.011 13.388", "Ge 1.976 2.002 14.808", "Ge 1.975 4.008 16.229", "Ge 7.997 5.714 7.810", "Ge 1.977 2.055 9.137", "Ge 1.977 4.057 10.553", "Ge 3.983 8.018 11.969", "Ge 3.983 1.998 13.388", "Ge 5.989 6.015 14.808", "Ge 5.988 8.021 16.229", "Ge 7.997 1.702 7.808", "Ge 1.979 6.068 9.137", "Ge 1.977 0.044 10.552", "Ge 3.983 4.005 11.969", "Ge 3.983 6.011 13.388", "Ge 5.989 2.002 14.808", "Ge 5.988 4.008 16.228", "H 3.984 4.208 7.546", "H 3.985 6.365 6.424", "H 3.985 2.345 6.423", "H 3.983 0.193 7.555", "H 7.997 6.357 6.423", "H 7.998 4.206 7.557", "H 7.997 2.353 6.425", "H 7.997 0.195 7.545", "Ge 3.982 4.007 17.649", "Ge 3.981 6.013 19.071", "Ge 5.987 1.998 20.492", "Ge 5.987 4.005 21.912", "Ge 7.994 8.017 23.334", "Ge 7.992 1.996 24.757", "Ge 1.972 6.005 26.178", "Ge 1.973 8.015 27.591", "Ge 3.988 4.002 29.017", "Ge 3.981 8.020 17.650", "Ge 3.981 2.000 19.071", "Ge 5.987 6.012 20.492", "Ge 5.986 8.018 21.915", "Ge 7.991 4.004 23.335", "Ge 7.992 6.010 24.756", "Ge 1.973 2.000 26.177", "Ge 1.970 4.002 27.607", "Ge 3.969 8.012 29.023", "Ge 7.994 4.007 17.650", "Ge 7.994 6.013 19.071", "Ge 1.974 1.999 20.492", "Ge 1.973 4.005 21.915", "Ge 3.978 8.017 23.335", "Ge 3.979 1.997 24.756", "Ge 5.986 6.013 26.178", "Ge 5.983 8.015 27.607", "Ge 7.982 3.999 29.023", "Ge 7.995 8.020 17.649", "Ge 7.994 2.000 19.071", "Ge 1.974 6.011 20.492", "Ge 1.974 8.018 21.912", "Ge 3.981 4.004 23.334", "Ge 3.979 6.009 24.757", "Ge 5.985 1.992 26.178", "Ge 5.986 4.002 27.591", "Ge 8.001 8.015 29.017", "Ge 3.977 6.003 30.444", "Ge 5.981 1.965 31.864", "Ge 5.987 4.000 33.226", "Ge 0.027 -0.008 34.689", "Ge 7.961 1.966 36.166", "Ge 1.948 5.581 37.628", "Ge 3.978 1.997 30.438", "Ge 5.988 6.033 31.862", "Ge 5.971 8.010 33.342", "Ge 7.919 3.984 34.728", "Ge 8.013 6.022 36.116", "Ge 2.004 2.338 37.580", "Ni 1.621 3.924 39.402", "Ni 3.011 1.467 39.757", "Ge 3.442 7.171 39.843", "Ge 3.871 3.699 39.835", "Ni 1.663 7.897 41.412", "Ni 1.603 3.942 43.043", "Ni 3.154 1.412 42.972", "Ni 3.164 5.394 41.358", "Ge 0.844 5.525 41.235", "Ge 3.316 7.098 43.036", "Ge 3.941 3.741 43.020", "Ge 1.482 2.252 41.350", "Ni 1.658 7.904 44.644", "Ni 3.160 5.394 44.689", "Ge 0.808 5.582 44.674", "Ge 1.494 2.205 44.670", "Ge 5.664 3.999 38.279", "Ge 7.990 1.990 30.444", "Ge 1.968 5.978 31.864", "Ge 1.974 8.013 33.226", "Ge 4.040 4.005 34.689", "Ge 3.948 5.979 36.166", "Ge 5.961 1.568 37.628", "Ge 7.991 6.010 30.438", "Ge 1.975 2.020 31.862", "Ge 1.958 3.997 33.342", "Ge 3.906 7.997 34.728", "Ge 4.000 2.009 36.116", "Ge 6.017 6.352 37.580", "Ni 5.634 7.937 39.402", "Ni 7.024 5.480 39.757", "Ge 7.455 3.158 39.843", "Ge 7.885 7.712 39.835", "Ni 5.676 3.884 41.412", "Ni 5.616 7.955 43.043", "Ni 7.167 5.425 42.972", "Ni 7.177 1.381 41.358", "Ge 4.857 1.512 41.235", "Ge 7.329 3.085 43.036", "Ge 7.954 7.754 43.020", "Ge 5.495 6.265 41.350", "Ni 5.671 3.891 44.644", "Ni 7.173 1.381 44.689", "Ge 4.821 1.569 44.674", "Ge 5.507 6.218 44.670", "Ge 1.651 8.012 38.279", "Ni 5.644 7.931 46.319", "Ni 7.140 5.427 46.346", "Ge 7.312 3.100 46.333", "Ge 7.992 7.752 46.331", "Ni 5.672 3.890 48.016", "Ni 5.629 7.937 49.647", "Ni 7.141 5.429 49.650", "Ni 7.174 1.380 47.969", "Ge 4.839 1.558 47.992", "Ge 7.332 3.082 49.636", "Ge 7.960 7.753 49.637", "Ge 5.490 6.231 47.989", "Ni 5.668 3.887 51.264", "Ni 5.629 7.942 52.956", "Ni 7.132 5.433 52.956", "Ni 7.174 1.377 51.282", "Ge 4.840 1.564 51.323", "Ge 7.310 3.095 52.956", "Ge 7.966 7.765 52.956", "Ge 5.484 6.222 51.320", "Ni 5.661 3.897 54.614", "Ni 7.165 1.387 54.614", "Ge 4.827 1.565 54.614", "Ge 5.484 6.234 54.614", "Ni 1.631 3.918 46.319", "Ni 3.127 1.414 46.346", "Ge 3.299 7.114 46.333", "Ge 3.979 3.739 46.331", "Ni 1.659 7.903 48.016", "Ni 1.616 3.924 49.647", "Ni 3.128 1.416 49.650", "Ni 3.161 5.393 47.969", "Ge 0.826 5.571 47.992", "Ge 3.319 7.095 49.636", "Ge 3.947 3.740 49.637", "Ge 1.477 2.218 47.989", "Ni 1.655 7.900 51.264", "Ni 1.616 3.929 52.956", "Ni 3.119 1.419 52.956", "Ni 3.161 5.390 51.282", "Ge 0.827 5.577 51.323", "Ge 3.296 7.108 52.956", "Ge 3.953 3.752 52.956", "Ge 1.471 2.209 51.320", "Ni 1.648 7.910 54.614", "Ni 3.151 5.400 54.614", "Ge 0.814 5.578 54.614", "Ge 1.470 2.221 54.614"], "doped": ["Ge 3.985 5.715 7.628", "Ge 5.991 2.055 8.958", "Ge 5.967 4.053 10.374", "Ge 7.967 8.001 11.791", "Ge 7.947 1.978 13.211", "Ge 1.921 5.985 14.633", "Ge 1.901 7.987 16.054", "Ge 3.984 1.701 7.630", "Ge 5.990 6.068 8.958", "Ge 5.967 0.040 10.374", "Ge 7.967 3.989 11.791", "Ge 7.947 5.991 13.211", "Ge 1.921 1.972 14.633", "Ge 1.901 3.974 16.054", "Ge 7.998 5.714 7.631", "Ge 1.977 2.055 8.958", "Ge 1.954 4.053 10.374", "Ge 3.954 8.002 11.792", "Ge 3.935 1.978 13.212", "Ge 5.934 5.985 14.633", "Ge 5.915 7.987 16.055", "Ge 7.997 1.702 7.628", "Ge 1.979 6.068 8.958", "Ge 1.954 0.040 10.374", "Ge 3.954 3.988 11.792", "Ge 3.935 5.991 13.211", "Ge 5.935 1.972 14.633", "Ge 5.915 3.974 16.054", "H 3.984 4.208 7.366", "H 3.985 6.365 6.245", "H 3.985 2.345 6.244", "H 3.983 0.193 7.376", "H 7.997 6.357 6.244", "H 7.998 4.206 7.378", "H 7.997 2.353 6.245", "H 7.998 0.195 7.365", "Ge 3.901 3.963 17.476", "Ge 3.881 5.965 18.898", "Ge 5.881 1.940 20.320", "Ge 5.861 3.943 21.742", "Ge 7.862 7.944 23.163", "Ge 7.839 1.920 24.586", "Ge 1.813 5.919 26.008", "Ge 1.793 7.924 27.424", "Ge 3.798 3.900 28.843", "Ge 3.901 7.976 17.476", "Ge 3.881 1.952 18.898", "Ge 5.881 5.954 20.320", "Ge 5.861 7.956 21.743", "Ge 7.859 3.931 23.165", "Ge 7.841 5.935 24.585", "Ge 1.812 1.910 26.007", "Ge 1.790 3.910 27.434", "Ge 3.784 7.912 28.852", "Ge 7.914 3.963 17.477", "Ge 7.895 5.965 18.899", "Ge 1.869 1.941 20.321", "Ge 1.849 3.943 21.746", "Ge 3.848 7.944 23.167", "Ge 3.830 1.921 24.591", "Ge 5.832 5.927 26.012", "Ge 5.812 7.925 27.445", "Ge 7.804 3.899 28.863", "Ge 7.915 7.976 17.477", "Ge 7.895 1.952 18.899", "Ge 1.869 5.953 20.322", "Ge 1.849 7.956 21.743", "Ge 3.851 3.931 23.168", "Ge 3.830 5.934 24.591", "Ge 5.830 1.906 26.014", "Ge 5.813 3.914 27.429", "Ge 7.821 7.913 28.864", "Ge 3.762 5.897 30.268", "Ge 5.768 1.851 31.691", "Ge 5.736 3.876 33.063", "Ge -0.243 -0.174 34.475", "Ge 7.648 1.824 35.882", "Ge 1.669 5.514 37.429", "Ge 3.776 1.894 30.265", "Ge 5.759 5.904 31.683", "Ge 5.718 7.881 33.144", "Ge 7.684 3.887 34.524", "Ge 7.748 5.891 35.940", "Ge 1.566 2.135 37.324", "Ni 1.385 3.734 39.064", "Sc 3.546 1.808 39.148", "Ge 3.540 7.063 39.774", "Ge 3.448 4.547 39.574", "Ni 1.757 7.946 41.232", "Ni 1.629 3.951 43.020", "Ni 3.166 1.538 42.899", "Ni 3.183 5.567 41.647", "Ge 0.879 5.452 41.218", "Ge 3.364 7.297 43.094", "Ge 4.000 3.781 42.970", "Ge 1.587 2.336 41.210", "Ni 1.709 7.954 44.715", "Ni 3.221 5.437 44.601", "Ge 0.871 5.597 44.679", "Ge 1.538 2.244 44.658", "Ge 5.539 3.921 38.415", "Ge 7.797 1.890 30.290", "Ge 1.766 5.871 31.717", "Ge 1.766 7.907 33.085", "Ge 3.821 3.890 34.591", "Ge 3.757 5.863 36.071", "Ge 5.783 1.492 37.507", "Ge 7.791 5.902 30.287", "Ge 1.781 1.910 31.708", "Ge 1.761 3.881 33.195", "Ge 3.697 7.855 34.596", "Ge 3.730 1.863 35.993", "Ge 5.842 6.214 37.493", "Ni 5.654 7.857 39.274", "Ni 7.039 5.426 39.779", "Ge 7.381 3.049 39.898", "Ge 7.873 7.672 39.826", "Ni 5.350 3.849 41.031", "Ni 5.757 7.953 43.092", "Ni 7.208 5.431 42.988", "Ni 7.394 1.306 41.460", "Ge 5.078 1.378 41.321", "Ge 7.339 3.114 42.989", "Ge 8.116 7.694 43.015", "Ge 5.544 6.247 41.409", "Ni 5.715 3.897 44.656", "Ni 7.241 1.392 44.644", "Ge 4.864 1.603 44.651", "Ge 5.574 6.216 44.683", "Ge 1.651 7.840 38.288", "Ni 5.676 7.958 46.298", "Ni 7.194 5.443 46.354", "Ge 7.359 3.100 46.322", "Ge 8.010 7.779 46.339", "Ni 5.706 3.908 47.995", "Ni 5.652 7.948 49.645", "Ni 7.161 5.444 49.636", "Ni 7.203 1.396 47.987", "Ge 4.874 1.577 47.989", "Ge 7.350 3.102 49.640", "Ge 7.991 7.761 49.632", "Ge 5.520 6.252 47.976", "Ni 5.681 3.894 51.272", "Ni 5.629 7.942 52.956", "Ni 7.132 5.433 52.956", "Ni 7.186 1.382 51.272", "Ge 4.849 1.568 51.323", "Ge 7.310 3.095 52.956", "Ge 7.966 7.765 52.956", "Ge 5.500 6.228 51.316", "Ni 5.661 3.897 54.614", "Ni 7.165 1.387 54.614", "Ge 4.827 1.565 54.614", "Ge 5.484 6.234 54.614", "Ni 1.678 3.936 46.321", "Ni 3.173 1.440 46.348", "Ge 3.347 7.114 46.329", "Ge 4.010 3.779 46.315", "Ni 1.693 7.917 47.996", "Ni 1.641 3.931 49.651", "Ni 3.150 1.427 49.636", "Ni 3.199 5.406 47.992", "Ge 0.868 5.582 47.999", "Ge 3.337 7.114 49.643", "Ge 3.980 3.745 49.632", "Ge 1.504 2.235 47.982", "Ni 1.667 7.908 51.274", "Ni 1.616 3.929 52.956", "Ni 3.119 1.420 52.956", "Ni 3.173 5.394 51.273", "Ge 0.835 5.581 51.323", "Ge 3.297 7.108 52.956", "Ge 3.953 3.752 52.956", "Ge 1.487 2.214 51.317", "Ni 1.648 7.910 54.614", "Ni 3.152 5.400 54.614", "Ge 0.814 5.578 54.614", "Ge 1.471 2.221 54.614"]}, "notes_on_the_results": {"warnings": ["At the interface r²SCAN puts Sc 0.14 eV lower in place of Ge, so the main values aren't those of its lowest site.", "In r²SCAN the Fermi level of the clean cell lies at or past a band edge of Ge. Carriers then limit the shift, which depends on the method's gap and the slab's thickness.", "The cell is so narrow that on a main site, in r²SCAN, Sc presses one of its neighbours to 2.53 Å from one of its copy's, against 3.50 Å in the clean cell. So the results may be far from a lone dopant's.", "Inside NiGe, r²SCAN puts Sc 0.91 eV lower in place of Ge, so the main value from there isn't counted from its lowest site.", "In r²SCAN the segregation energy from NiGe changes by +0.15 eV at the lower density, so the main value isn't a lone dopant's."]}, "run_times": ["r²SCAN relaxation in our DFT code, 31 runs (178 to 179 atoms): 485 to 1,372 s each on 16 vCPUs (AMD EPYC, Intel Xeon).", "search of the dopant's sites with the learned potential PET-MAD (178 atoms): 848 s on 16 vCPUs (AMD EPYC).", "r²SCAN single point in our DFT code, 12 runs (2 to 178 atoms): 5 to 227 s each on 16 vCPUs (AMD EPYC).", "r²SCAN single point in our DFT code, 11 runs (178 atoms): 252 to 520 s each on 32 vCPUs (AMD EPYC).", "run in our DFT code that needed a larger machine (178 atoms): 1,309 s on 32 vCPUs (AMD EPYC).", "r²SCAN relaxation in our DFT code (178 atoms): 1,617 s on 60 vCPUs (Intel Xeon).", "r²SCAN single point in our DFT code, 4 runs (178 to 356 atoms): 511 to 641 s each on 60 vCPUs (Intel Xeon).", "HSE06 single point in our DFT code, 10 runs (178 atoms): 368 to 746 s each on 32 vCPUs (AMD EPYC).", "HSE06 single point in our DFT code (2 atoms): 7 s on 16 vCPUs (AMD EPYC).", "HSE06 single point in our DFT code (8 atoms): 123 s on 16 vCPUs (AMD EPYC).", "r²SCAN relaxation in our DFT code, 4 runs (356 atoms): 485 to 1,673 s each on 32 vCPUs (AMD EPYC).", "r²SCAN band edges of a bulk crystal in our DFT code, 2 runs (2 atoms): 6 to 7 s each on 16 vCPUs (AMD EPYC).", "HSE06 band edges of a bulk crystal in our DFT code (2 atoms): 9 s on 16 vCPUs (AMD EPYC)."]}